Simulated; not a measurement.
{"formula": "Na4Ni(P2O7)F2", "space_group": "Imma", "property": "refractive index and optical absorption", "method": {"name": "r²SCAN+U by independent particles, moved to HSE06's gap, without excitons, local fields, phonons or spin–orbit coupling", "program": "dft", "known_error": "We have no test on magnets, and in our tests on 54 other crystals with direct gaps over 1.2 eV, it missed the refractive index measured below the gap by 3% on average."}, "notes": ["In a magnet one shift for all transitions is crude, and those within an ion's own shell, which colour many such crystals, are missing.", "The onsets share the error of HSE06's gap. In our tests on 44 magnetic insulators of 3d metals, HSE06 missed the measured gap, mostly an edge of absorption, by 0.7 eV on average, and was usually too wide.", "Coordinates of k are in the reciprocal axes of the conventional cell.", "The remaining notes are on the crystal's structure and ground state.", "In our tests on oxides of divalent Mn or Ni, the gap in r²SCAN with a U was mostly too narrow, by up to 1.8 eV.", "r²SCAN+U can choose the wrong magnetic order, or give one to a crystal that really has none."], "values": {"refractive_index_at_long_wavelengths": 1.51, "electronic_permittivity": 2.27, "refractive_index_at_589_nm": 1.52, "refractive_index_at_589_nm_by_polarisation": {"along a": 1.51, "along b": 1.52, "along c": 1.52}, "birefringence_at_long_wavelengths": 0.009, "birefringence_at_589_nm": 0.009, "abbe_number": 70, "onset_of_direct_absorption_at_1_per_μm_eV": 6.08, "onset_above_band_gap_eV": 0.04, "onset_of_direct_absorption_at_10_per_μm_eV": 6.82, "direct_absorption_at_589_nm_per_μm": 0, "efficiency_of_an_ideal_solar_cell_0.5_μm_thick_by_direct_absorption_percent": 0.0}, "structure": {"cell": {"a": 7.035, "b": 14.954, "c": 7.759}, "sites": [["Na", "8g", 0.25, 0.0167, 0.25], ["Na", "8h", 0, 0.1389, 0.9513], ["Ni", "4c", 0.25, 0.25, 0.25], ["P", "8h", 0, 0.1524, 0.5311], ["O", "4e", 0, 0.25, 0.6291], ["O", "8h", 0, 0.0847, 0.6745], ["O", "16j", 0.1803, 0.1495, 0.422], ["F", "4a", 0, 0, 0], ["F", "4e", 0, 0.25, 0.1329]], "relaxed_in": "r²SCAN+U (U = 2.4 eV on Ni)", "starting_structure": "a calculated one from the Materials Project"}, "ground_state": {"method": "r²SCAN+U", "program": "dft", "energy_above_hull_meV_per_atom": 0, "magnetic_order": "antiferromagnetic"}, "notes_on_the_results": {"notes": ["Every transition is moved up by 1.19 eV, which makes the least direct gap 6.08 eV, as in HSE06. The band gap in HSE06 is 6.04 eV, and without phonons nothing is absorbed between the two.", "The transition across r²SCAN+U's least direct gap, at a point near k = (0.21, 1, 0.21), is weak: its Kane energy 2|p|²/m is 0.01 eV, as a mean over polarisations (0.04 along a, 0.00 along b and 0.00 along c). No transition at that point up to 3.0 eV higher has a mean Kane energy of 1 eV.", "Some polarisation reaches 1 per μm at 6.08 eV, and each has done so by 6.44 eV. But they don't all reach it at once until 6.76 eV. By axis, it is first reached at 6.08 eV along a, 6.44 eV along b and 6.08 eV along c.", "Up to 13 eV, the mean ε₂, smoothed, has peaks of 0.77 at 7.3 eV and 2.4 at 11.8 eV."]}, "run_times": {"this_property": ["HSE06 single point with band energies (32 atoms, 16 k-points, bands at 3 k-points, spin-polarised): 79 s on 16 vCPUs (AMD EPYC).", "r²SCAN+U single point with independent-particle optics, 2 runs (32 atoms, 96 k-points, spin-polarised): 75 s (1 k-point for the optics, 68 empty bands) and 22 min (100 empty bands) on 16 vCPUs (AMD EPYC).", "Together these used 6.6 vCPU-hours."]}}